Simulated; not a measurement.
{"formula": "Pd2VSe6", "space_group": "C2/m", "property": "band gap", "method": {"name": "HSE06, without phonons or spin–orbit coupling", "program": "our DFT code", "known_error": "In our tests HSE06 left no gap in two magnets that are measured to have one of about 1 eV or more."}, "notes": ["The calculation keeps the crystal's symmetry, so it could miss a gap that needs orbitals or charges to order, or atoms to pair.", "The remaining notes are on the crystal's structure and ground state.", "Without a U, r²SCAN+rVV10 can turn an insulating sulfide or selenide with moments into a metal, as r²SCAN did GaV₄S₈ in our tests, though most such metals had no gap in HSE06 either.", "r²SCAN+rVV10 can give a metal moments that are too large, or that the real one lacks, and can choose the wrong order."], "caution": "The crystal's structure or ground state is in some doubt; see the notes after the results.", "structure": {"cell": {"a": 12.4, "b": 3.643, "c": 8.234, "beta": 98.16}, "sites": [["Pd", "4i", 0.332, 0, 0.6713], ["V", "2a", 0, 0, 0], ["Se", "4i", 0.1395, 0, 0.5265], ["Se", "4i", 0.1975, 0, 0.1289], ["Se", "4i", 0.4703, 0, 0.2014]], "relaxed_in": "r²SCAN+rVV10", "starting_structure": "a calculated one from the Alexandria database"}, "values": {"band_gap_eV": 0.0}, "ground_state": {"method": "r²SCAN+rVV10", "program": "our DFT code", "energy_above_hull_meV_per_atom": 41, "band_gap_eV": 0.0, "magnetic_order": "ferromagnetic", "kind_of_order_is_decided_in_this_method": false}, "repeats": [{"of": "relaxation and ground state", "report": ["VASP relaxed Pd₂VSe₆ again in r²SCAN+rVV10, from our DFT code's structure but with its own starting spins, with VASP's own PAW files and energies of the elements. Our DFT code's values are in brackets.", "It has space group C2/m, with a = 12.388 Å (12.400 Å), b = 3.645 Å (3.643 Å), c = 8.244 Å (8.234 Å), β = 98.22° (98.16°), and no atom shifted by more than 0.005 Å within the cell.", "Formation energy: −0.458 eV per atom (−0.460).", "Volume: 20.47 Å³ per atom (20.46).", "Gap in HSE06: 0.00 eV (0.00).", "Gap in r²SCAN+rVV10: 0.00 eV (0.00).", "Net moment: 1.59 μB per formula unit (1.59).", "Largest site moment: 1.56 μB (1.55).", "Magnetism: undecided, since the lowest states are too close to rank with confidence. One has opposed spins and no net moment, and the results here are for another, which is ferromagnetic, with a net moment of 1.59 μB per formula unit (μ₀M = 0.101 T). The moments within atomic spheres, whose radii are about 0.4 of each atom's shortest bond and so grow with it, are Pd 0.04, V 1.56, Se2 −0.04, Se3 −0.10 μB.", "This is the lowest state found from ten collinear starts. On the structure relaxed from parallel spins, rougher runs with fewer k-points give the states these energies in meV per V, by the share of V–V pairs that are opposed: parallel, 0; none at 3.64 Å, all at 6.46 Å and none at 8.26 Å, +2.4; none at 3.64 Å, all at 6.46 Å and all at 8.26 Å, +6.8; none at 3.64 Å, half at 6.46 Å and all at 8.26 Å, +11.6; all at 3.64 Å, half at 6.46 Å and none at 8.26 Å, +40. With each relaxed and with the full k-points, the best other state lies 3.1 meV per V higher. The list leaves out further states, from +16.3 up."], "run_times": {"this_calculation": ["The learned potential PET-OMat, finite-difference Hessian to precondition DFT's relaxation, 3 runs: from 10 s to 11 s (both of those: 9 atoms) on 4 vCPUs (Intel Xeon), summing to 31 s.", "Our DFT code, HSE06 single point with band energies (9 atoms, 10 k-points, bands at 3 k-points, spin-polarised): 20 s on 16 vCPUs (AMD EPYC)."]}}], "notes_on_the_results": {"notes": ["Neither spin has a gap at the Fermi level in HSE06.", "The remaining notes are on the crystal's structure and ground state.", "The magnetic order is undecided, since the lowest states are too close to rank with confidence."]}, "run_times": {"this_property": ["Our DFT code, HSE06 single point with band energies, 2 runs (9 atoms, 96 k-points, bands at 10 k-points, spin-polarised): 1.8 to 2.6 min each on 16 vCPUs.", "Our DFT code, PBEsol+U single point, 2 runs (9 atoms, 16 k-points, spin-polarised): 7 to 9 s each on 4 vCPUs (AMD EPYC).", "Our DFT code, PBEsol+U search for the lowest filling of the orbitals (9 atoms, 16 k-points, spin-polarised, light settings): 1.7 min on 4 vCPUs (AMD EPYC).", "Together these used 78 vCPU-minutes."]}}